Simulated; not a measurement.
{"formula": "La4Cu6MnS10", "space_group": "P-1", "property": "altermagnetism and spin splitting", "method": {"name": "r²SCAN", "program": "dft", "known_error": "Its classing of a given order agreed with a second analysis for all 137 antiferromagnets in our tests, so it is as sure as the calculated order and structure."}, "notes": ["The remaining notes are on the crystal's structure and ground state.", "r²SCAN can choose the wrong magnetic order, or give one to a crystal that really has none."], "caution": "The crystal's structure or ground state is in some doubt; see the notes after the results.", "values": {"is_altermagnet": false, "largest_spin_moment_within_a_sphere_μB": 4.34}, "structure": {"cell": {"a": 6.604, "b": 7.301, "c": 8.822, "alpha": 83.56, "beta": 74.3, "gamma": 89.86}, "sites": [["La", "2i", 0.2234, 0.426, 0.6722], ["La", "2i", 0.4421, 0.0899, 0.2523], ["Cu", "2i", 0.057, 0.8391, 0.5492], ["Cu", "2i", 0.1671, 0.4041, 0.0734], ["Cu", "2i", 0.2764, 0.7039, 0.1543], ["Mn", "1a", 0, 0, 0], ["S", "2i", 0.0293, 0.9142, 0.283], ["S", "2i", 0.1802, 0.4069, 0.3315], ["S", "2i", 0.1804, 0.6924, 0.9187], ["S", "2i", 0.372, 0.2056, 0.9258], ["S", "2i", 0.41, 0.7707, 0.4997]], "relaxed_in": "r²SCAN", "starting_structure": "a measured one from the Crystallography Open Database"}, "ground_state": {"method": "r²SCAN", "program": "dft", "energy_above_hull_meV_per_atom": 6, "magnetic_order": "antiferromagnetic"}, "notes_on_the_results": {"notes": ["In the calculated order, spins are opposed in all of the Mn–Mn pairs at 6.60 Å and in all at 7.30 Å. The real crystal's pattern can be another.", "It isn't an altermagnet, since a translation takes one spin's atoms to the other's, which makes the two spins' bands the same at every k-point. None of the orders that were searched is one.", "The remaining notes are on the crystal's structure and ground state.", "Without a U, the gap in r²SCAN of a compound with moments on an open d shell can be several times too narrow."]}}